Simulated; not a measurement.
{"formula": "GdAl3(BO3)4", "space_group": "C2", "property": "magnetic ground state among collinear orders", "method": {"name": "r²SCAN", "program": "dft", "known_error": "On compounds whose moments are Gd's in our tests, it told rightly whether a magnet has a net moment or is an antiferromagnet in 74 of 88, and gave a net moment to 14 of the 68 antiferromagnets. Its competing phases and elements may have used any of our builds. Put on one zero, their energies agreed within 0.13 meV per atom in nine of ten, but about one magnetic run in fifty ended in another state."}, "notes": ["The moments are spins alone, and a site's is that within a sphere whose radius is about 0.4 of its atom's shortest bond.", "A label such as Gd1 counts that element's sites, in the structure's order.", "The gap in r²SCAN is typically 20 to 30% too narrow, by our tests."], "caution": "Some of these results are doubtful; see the notes after them.", "structure": {"cell": {"a": 7.22, "b": 9.321, "c": 16.18, "beta": 90.5}, "sites": [["Gd", "2a", 0, -0.0028, 0], ["Gd", "4c", 0.1702, 0.9265, 0.668], ["Al", "2a", 0, 0.5504, 0], ["Al", "4c", 0.0376, 0.2111, 0.8143], ["Al", "4c", 0.1299, 0.7127, 0.8523], ["Al", "4c", 0.1673, 0.3723, 0.6656], ["Al", "4c", 0.2034, 0.705, 0.4813], ["B", "2b", 0, 0.4279, 0.5], ["B", "2b", 0, 0.9845, 0.5], ["B", "4c", 0.035, 0.6488, 0.3145], ["B", "4c", 0.1301, 0.1486, 0.3524], ["B", "4c", 0.1666, 0.4904, 0.1634], ["B", "4c", 0.1658, 0.9331, 0.1699], ["B", "4c", 0.2026, 0.2746, 0.9814], ["O", "2b", 0, 0.5762, 0.5], ["O", "2b", 0, 0.8363, 0.5], ["O", "4c", 0.008, 0.2252, 0.3031], ["O", "4c", 0.0231, 0.5041, 0.3255], ["O", "4c", 0.0316, 0.8654, 0.1234], ["O", "4c", 0.0379, 0.5654, 0.1177], ["O", "4c", 0.0686, 0.7246, 0.7411], ["O", "4c", 0.0983, 0.2002, 0.9255], ["O", "4c", 0.1248, 0.3535, 0.5492], ["O", "4c", 0.1396, 0.0035, 0.3414], ["O", "4c", 0.1387, 0.053, 0.5423], ["O", "4c", 0.1592, 0.7236, 0.3635], ["O", "4c", 0.1645, 0.3422, 0.1678], ["O", "4c", 0.1683, 0.0815, 0.1659], ["O", "4c", 0.1748, 0.6976, 0.9699], ["O", "4c", 0.192, 0.4192, 0.9936], ["O", "4c", 0.1989, 0.0586, 0.7906], ["O", "4c", 0.2064, 0.3577, 0.784], ["O", "4c", 0.2342, 0.2243, 0.4079]], "relaxed_in": "r²SCAN", "starting_structure": "a measured one from the Crystallography Open Database"}, "values": {"magnetic_order": "ferromagnetic", "kind_of_order_is_decided_in_this_method": false, "net_moment_μB_per_formula_unit": 7.0, "magnetisation_T": 0.45, "site_moments_μB": {"Gd1": 6.88, "Gd2": 6.88}}, "ground_state": {"method": "r²SCAN", "program": "dft", "energy_above_hull_meV_per_atom": 0}, "notes_on_the_results": {"notes": ["The lowest orders that were compared lie within 1 meV per magnetic atom of each other, so in this method the crystal would order only below about 10 K, if at all, unless other pairs of spins couple more strongly.", "The magnetic order is undecided, since the lowest states are too close to rank with confidence. One of them has a net moment of 2.3 μB per formula unit, and the values are for another. The pairs that O bridges at over 140° are Gd–O–Gd at 5.90 Å (147°) and 5.95 Å (148°).", "This is the lowest state found from ten collinear starts. With the full k-points, and relaxed only where that promised a gain, the best other state, in which the share of pairs that are opposed is all of Gd1–Gd2 at 5.56 Å, none of Gd1–Gd1 at 5.90 Å, none of bridged Gd2–Gd2 at 5.90 Å and none of Gd2–Gd2 at 5.95 Å, lies within 0.1 meV per Gd of it."]}}